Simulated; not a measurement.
{"formula": "TiO(SO4)", "space_group": "Pnma", "property": "point defect", "of": {"defect": "O vacancy", "site": ["O", "4a", 0, 0, 0]}, "method": {"name": "DD-RSH-CAM supercell at one k-point, with the atoms held where r²SCAN left them after a search in PBEsol, and corrected for its size", "program": "Our DFT code for the hybrid's energies, with VASP 6.6.1 for the search and the defect's orbitals, our DFT code for the band gap and the permittivities, and pydefect 0.10.1 for the correction", "known_error": "Seven anion vacancies' levels were 0.2 eV from measured ones on average. Those checks against measurement, and any on this hybrid's levels in the notes, took its energies from VASP, and weren't repeated with our DFT code's, which are used here."}, "notes": ["The remaining notes are on the crystal's structure and ground state.", "A real form can lie above another if it is made at high pressure or temperature. DFT can also misrank two forms, as r²SCAN puts rutile above anatase, and hcp Co above bcc.", "The gap in r²SCAN is typically 20 to 30% too narrow, by our tests."], "caution": "Some of these results are doubtful; see the notes after them.", "structure": {"cell": {"a": 11.115, "b": 5.254, "c": 6.585}, "sites": [["Ti", "4c", 0.0563, 0.25, 0.1564], ["S", "4c", 0.3449, 0.25, 0.9768], ["O", "4a", 0, 0, 0], ["O", "4c", 0.2146, 0.25, 0.0205], ["O", "4c", 0.4081, 0.25, 0.1741], ["O", "8d", 0.1257, 0.5189, 0.3641]], "relaxed_in": "r²SCAN", "starting_structure": "a measured one from the Crystallography Open Database"}, "values": {"host_band_gap_eV": 5.69, "stable_charges": [2, 1, 0], "further_charges_may_be_stable": true, "transition_levels": [{"charges": "+2/+1", "above_valence_band_eV": 3.26, "below_conduction_band_eV": 2.43}, {"charges": "+1/0", "above_valence_band_eV": null, "below_conduction_band_eV": null}]}, "ground_state": {"method": "r²SCAN", "program": "our DFT code", "energy_above_hull_meV_per_atom": 6, "magnetic_order": "none"}, "notes_on_the_results": {"notes": ["The perfect crystal gains by a distortion that a defect or a carrier set off in another calculation, so it is probably unstable at 0 K, and these numbers are for the undistorted form.", "Charges from +2 to 0 were calculated, in a supercell of 112 atoms whose images lie 12.4 Å apart. There, at one mean-value k-point, away from Γ, VASP relaxed seven defect structures with PBEsol, and then, with r²SCAN, the best at each charge that the defect held. A relaxation stops, often at its first step in the second functional, once it is predicted to gain under 4 meV more in the first or 8 meV in the second, and that gain is counted. One that runs out of steps may have up to 50 meV left. The size correction (after Kumagai and Oba) uses a static permittivity taken as 13 to 159 by axis. In our DFT code's perturbation theory with r²SCAN a polar vibration is imaginary, at 80i cm⁻¹, so the crystal has no static permittivity of its own, and that vibration is taken as real and very soft. Of three sites it is on the one that is lowest at a charge of +2, by 1.97 and 2.01 eV in PBEsol. Its other charges were started only there, and on another site its levels may differ. Of the four sites that O has, only three were calculated.", "VASP then ran DD-RSH-CAM on two of the defect's structures and on the perfect cell, with the atoms held. Those are the states that were stable in r²SCAN or might become so, and the hybrid hasn't tested any other charge. The valence-band top is the perfect cell's highest level, moved by r²SCAN's step from its k-point to the true top, and the gap of 5.7 eV is DD-RSH-CAM's by our DFT code. DD-RSH-CAM's share of exact exchange falls from 100% at short range to 27% at long range, which is the inverse of the crystal's electronic permittivity, and is half way between at 0.4 Å. Where a band edge is made of d levels whose shell isn't full, DD-RSH-CAM's gap can be far too wide: by 1 to 3 eV in the monoxides from MnO to NiO (Liu et al., 2020, J. Phys.: Condens. Matter 32, 015502). In our tests it is 0.7 eV too wide in TiO₂, whose shell is empty, and in LiCoO₂, whose cobalt has no moment, it is 6.5 eV where HSE06 gives 4.2. Our DFT code then ran each of VASP's DD-RSH-CAM supercells again, with its own PAW files, starting from VASP's spins, and sought no other spin. The hybrid's energies and forces, the potentials for its size corrections and the perfect cell's levels are all our DFT code's. VASP's runs give only the shapes and heights of the defect's orbitals, which decide whether a state counts, and the atoms' shares of the spin.", "As the Fermi level rises through the gap, the defect's charge goes from +2 to +1, then 0. (+2/+1) lies 3.26 eV above the valence-band top and 2.43 eV below the conduction-band bottom. (+1/0) isn't settled: at a charge of 0, a further electron may well be held like the one before it, but this method can't show by how much. It isn't known whether the defect can turn negative.", "Counting from the valence-band top, the study from r²SCAN's energies, in HSE06's gap of 3.7 eV, has (+2/+1) at 2.61 eV; (+1/0) not settled. That puts (+2/+1) 1.09 eV below HSE06's conduction-band bottom. That study's energy at a charge of +1 isn't plain r²SCAN's, whose self-interaction tends to spread a carrier. The trapped electron's energy is taken from its orbital, as calculated in the same structure without that carrier.", "At a charge of +2, its 2 nearest Ti (at first 1.78 Å away) move about 0.4 Å outwards. At a charge of +1, with one unpaired electron and 94% of the atoms' spin on one Ti, its 2 nearest Ti (at first 1.78 Å away) move about 0.35 Å outwards.", "At a charge of +1, DD-RSH-CAM leaves a force of 1.7 eV/Å, net of any in the perfect cell, on an atom, so that state might gain up to some tenths of an eV by relaxing. With self-interaction taken out, the study in r²SCAN traps an electron 1.09 eV from the conduction-band bottom, at a charge of +1. Methods can differ by half an eV or more on such a carrier, even on one structure.", "The remaining notes are on the crystal's structure and ground state.", "Its volume ends 6% larger than in the measured structure from which it began, which is beyond the usual error.", "The crystal lies 6 meV per atom above another structure of this formula, one from the Materials Project in space group C2/c."]}, "run_times": {"this_property": ["Our DFT code, r²SCAN DFPT permittivity and Born charges with their ground state (28 atoms, 48 k-points, further k-points of its own for the field's response): 52 s on 16 vCPUs (AMD EPYC).", "Our DFT code, RPA@r²SCAN dielectric matrix at one q-point with its ground state (28 atoms, 2 k-points, 1,604 empty bands, 150 eV screening cutoff): 51 s on 16 vCPUs (AMD EPYC).", "Our DFT code, DD-RSH-CAM single point (28 atoms, 30 k-points): 89 s on 16 vCPUs (AMD EPYC).", "Our DFT code, DD-RSH-CAM's screened stand-in single point with band energies (28 atoms, 30 k-points, bands at 2 k-points): 3.1 min on 16 vCPUs (AMD EPYC).", "Our DFT code, r²SCAN single point (28 atoms, 24 k-points): 16 s on 4 vCPUs (AMD EPYC).", "Our DFT code, HSE06 single point with band energies (28 atoms, 30 k-points, bands at 2 k-points): 2.9 min on 16 vCPUs (AMD EPYC).", "Our DFT code, r²SCAN single point with band energies (28 atoms, 64 k-points, bands at 4 k-points): 25 s on 4 vCPUs (AMD EPYC).", "Our DFT code, r²SCAN DFPT Γ-point phonons, permittivity and Born charges with their ground state (28 atoms, 48 k-points, further k-points of its own for the field's response): 1.9 min on 16 vCPUs (AMD EPYC).", "pydefect, finite-size charge corrections, 13 runs: 2 to 4 s each on 4 vCPUs, summing to 41 s.", "Our DFT code, DD-RSH-CAM single point of a supercell, 3 runs (1 k-point): from 4.4 min (111 atoms) to 13 min (111 atoms, spin-polarised) on 4 vCPUs (Intel Xeon), summing to 23 min.", "Its runs, timed or not, include those on the perfect crystal, and the semilocal search for the defect's structures."]}}